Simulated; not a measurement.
{"film": "amorphous In–Ga–Zn oxide (In:Ga:Zn = 5:1:3)", "defect": "one added F", "series": "Added F atoms in amorphous In–Ga–Zn oxide (In:Ga:Zn = 5:1:3), from site to site", "method": "Plane-wave PAW DFT in our DFT code, at the one k-point (¼, ¼, ¼) and at the film's own fixed lattice. r²SCAN found the structures, with the middle of a smooth cutoff at 330 eV in the searches and then at 540 eV. HSE06, DD-PBE0 and HISS are single points at those structures, at 510 eV. DD-PBE0 has 1/ε∞ = 0.255 of exact exchange, by the film's calculated ε∞, and HISS is a double range-separated hybrid. An even number of electrons was relaxed without spin, and then tested for a lower magnetic state in r²SCAN, but not in the hybrids. \"HSE06, relaxed\" is no single point, but has each structure converged again in HSE06. At each charge DFT relaxed starting structures about the site. Where a first round of those gave a form of the wanted sort, with an even number of electrons, a learned potential proposed more. The lowest form of that sort was taken, which needn't be the lowest in the cell. Where hops were searched, it then settled, step by step, into any lower minimum that it reaches with its charge kept, either over less than 0.2 eV or, if that minimum is no hop away, by a way no higher than its lowest hop. The film wasn't annealed about it. Only the ion F⁻ was searched, between the film's atoms or in the place of an O that it pushes out. The first starts lay within about 3.5 Å of the chosen O, and were followed wherever they relaxed to. A formation energy has the Fermi level at the same method's conduction edge, counts F from ½F₂ at rest, and has Kumagai and Oba's correction for a charge's images. The edges are from a 2×2×2 mesh through Γ. Electrons that spread over more than a quarter of the atoms are the band's, and give no value. Atoms' charges and spins, lengths and harmonic wavenumbers are r²SCAN's, the last with all but the defect's own atoms held. A free energy adds the ideal gases, those atoms' modes and an O₂'s spin states, less the chosen O's three modes for each O of the film that those atoms include or replace, and no other change in the film's vibrations or edges. To see whether the glass itself had relaxed, each of r²SCAN's forms was undone and relaxed, which can miss a gain. A form one hop away wasn't, and may include one. It's the end of a hop that was recorded, and others may end lower. In, Ga and Zn count as bonded to O, F or N within 2.65, 2.35 and 2.5 Å, and to Cl within 0.35 more. Two anions are bonded within 2.1 Å, or 2.3 with Cl. A metal's count of O leaves out an added O₂. Its bond to O is broken or made if it passes that length by 0.15 Å on both sides. Coordinates are in Å from the middle of the defect's anions, or from the O that has most of a lone hole, as are a form's distances to the chosen site and to other forms. The film's change leaves out any atom that is added or taken out, with its bonds.", "film's_making": "The film is modelled by 6 cubic, periodic and stoichiometric cells of 168 atoms, with no surface and no hydrogen of their own. A learned potential cooled each from a melt, at 10 K/ps from 1,900 to 700 K, at no pressure. 2 more of this film's cells were dropped for beginning to crystallise. r²SCAN relaxed the cells to zero pressure, though a cube keeps a shear stress of about 1 GPa, and aged them: it put a vacancy (neutral, and +2) or a proton at each O, or a hydride beside each metal atom, relaxed, undid that and relaxed again, and kept any form that was over 0.04 eV lower with no O–O or metal–metal bond. A wider search can still find lower ones. A sputtered or ALD film isn't made so, and its structure may differ.", "known_errors": "At 30 sites of ten such defects in three compositions, r²SCAN's search was repeated with up to twice the starts and other random shakes. Of their 55 forms, 51 kept their energy within 0.05 eV. The other four differed by 0.3 to 0.5 eV (20 to 35% of r²SCAN's mean gap), two each way, so a search can miss a lower form. In cells four times as large, relaxed again in r²SCAN at the lower cutoff and with no new search, 55 formation energies moved by 0.13 eV, and 39 levels by 0.12 (root mean squares; both about 9% of that gap). Those of charged added O, of two holes and of two trapped electrons moved by up to 0.5. At the same structures, 16 r²SCAN levels differed in VASP by 0.04 eV, and 47 formation energies by 0.08 (root mean squares; 3 and 6% of that gap).", "lab_check": "No energy or level of this defect in an amorphous film was compared with a measurement, so those and their trends with composition are unchecked. In crystals, the enthalpies of making ZnF₂ and GaF₃ from their metals' oxides and F₂, with O₂ given off, were compared with measured ones, at 298 K and with r²SCAN's harmonic modes. HSE06's were 2.5% off (0.05 eV for each F; a root mean square), within our bar of 0.2 eV, r²SCAN's and DD-PBE0's 3%, and HISS's 6%. HSE06's gap of amorphous InGaZnO₄ is 21% under measured ones, and DD-PBE0's and HISS's are 8 to 9% over.", "cell": {"atoms": "In40 Ga8 Zn24 O96", "side_Å": 12.97, "film's_density_g/cm³": 6.31}, "site": "cell 2, site 151, an O that was chosen at random, apart from its cell's others", "cell's_gap_eV": {"r²SCAN": 1.18, "HSE06": 2.23, "DD-PBE0": 2.97, "HISS": 3.12, "HSE06, relaxed": 2.28}, "calculated_static_permittivity_in_the_correction": 14.3, "charges": [{"charge": "−1", "starting_structures": "45", "it_is": "a fluoride ion", "its_anions": [{"atom": "F", "its_metals_(and_how_many_O_each_has)": "Ga at 1.99 Å (4 O), In at 2.21 Å (5 O)", "Bader_charge_e": -0.81}], "from_the_chosen_site_Å": 3.69, "film's_change": {"furthest_move": "O by 0.78 Å", "move_over_0.5_Å": "2 O"}, "atoms_within_3.5_Å_xyz": "F 0.00 0.00 0.00; Ga 0.54 1.89 -0.31; In 0.04 -1.68 -1.44; O 1.63 1.36 1.28; O -0.98 1.79 -1.45; O -0.76 -2.59 0.33; O 2.09 -1.61 -0.82; Zn 0.36 0.56 2.71; O -1.36 -0.39 2.44; In -2.35 -1.39 0.92; In 2.67 -0.64 0.97; O 0.90 -0.39 -2.96; O 1.94 1.92 -1.52; O 1.46 -1.20 2.62; Zn 2.70 0.11 -2.07; In -1.01 0.65 -3.22; O -1.67 -1.34 -2.70", "its_own_atoms'_wavenumbers_cm⁻¹": [390, 285, 208], "formation_energy_eV": {"r²SCAN": -2.81, "HSE06": -2.8, "DD-PBE0": -3.14, "HISS": -3.55, "HSE06, relaxed": -2.82}, "of_which_the_images'_correction_in_r²SCAN_eV": 0.09, "to_add_for_a_free_energy_eV": {"against": "1 bar of F₂", "100 °C": 0.33}}], "note_on_the_runs": "A run of rough relaxations has up to four, with the time of all and the steps of the longest.", "run_times": ["rough r²SCAN relaxations of a search, in our DFT code, 13 runs (168 to 169 atoms): 101 to 858 s each on 4 vCPUs (AMD EPYC, Intel Xeon).", "relaxations with a learned potential, and not DFT (169 atoms): 7 s on one shared H100.", "r²SCAN relaxation and single point, in our DFT code, 2 runs (168 to 169 atoms): 330 to 415 s each on 8 vCPUs (AMD EPYC 9755, Intel Xeon).", "single points in HSE06, DD-PBE0, HISS, with the search for lower states, in our DFT code (169 atoms): 44 s on one H100.", "HSE06 relaxation and single point, in our DFT code (169 atoms): 41 s on one H100.", "r²SCAN force constants by finite differences, in our DFT code, 2 runs (168 to 169 atoms): 255 to 290 s each on 8 vCPUs (AMD EPYC, AMD EPYC 9755).", "the molecule F₂ in each method, with its modes, in our DFT code (2 atoms): 210 s on 8 vCPUs (AMD EPYC 9755).", "rough r²SCAN relaxations of a search, in our DFT code (168 atoms): 31 s on 8 vCPUs (AMD EPYC).", "single points in HSE06, DD-PBE0, HISS, with the search for lower states, in our DFT code (168 atoms): 52 s on one H200.", "HSE06 relaxation and single point, in our DFT code (168 atoms): 25 s on one H200.", "single points in r²SCAN, HSE06, DD-PBE0, HISS, with the search for lower states, in our DFT code (168 atoms): 128 s on one H200.", "single points in HSE06, with the search for lower states, in our DFT code (168 atoms): 43 s on one H200."]}